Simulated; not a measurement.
{"formula": "La2AgPtO6", "space_group": "C2/m", "property": "Bader charges", "method": {"name": "r²SCAN, with Bader's analysis of the density", "program": "our DFT code", "known_error": "In our tests on over 100 crystals, our DFT code's and VASP's mean charges of an element differed by 0.01 e in the median, and by about 0.3 e at most, in perchlorates, where our DFT code's match a calculation with all the electrons."}, "notes": ["Sites are numbered by element in the order of the structure's list, and are given only where an element's atoms differ by 0.05 e or more.", "A Bader charge is not an oxidation state: in a salt it's usually smaller, and in an alloy it also counts how the atoms share the space.", "Our own script averages the atoms' charges, and gives any maximum of the density on a bond between two like atoms of a non-metal or metalloid to those atoms.", "The values leave out spin–orbit coupling.", "The remaining notes are on the crystal's structure and ground state.", "r²SCAN can choose the wrong magnetic order, or give one to a crystal that really has none."], "caution": "The crystal's structure or ground state is in some doubt; see the notes after the results.", "values": {"mean_charges_e": {"Ag": 0.92, "La": 2.16, "Pt": 1.59, "O": -1.14}, "charges_of_unlike_sites_e": {"O1": -1.19, "O2": -1.11}, "mean_basin_volumes_Å3": {"Ag": 15.3, "La": 18.7, "Pt": 12.4, "O": 12.2}}, "structure": {"cell": {"a": 10.309, "b": 5.497, "c": 5.643, "beta": 119.99}, "sites": [["Ag", "2a", 0, 0, 0], ["La", "4i", 0.2448, 0, 0.7295], ["Pt", "2d", 0, 0.5, 0.5], ["O", "4i", 0.2874, 0, 0.1777], ["O", "8j", 0.0764, 0.255, 0.3354]], "relaxed_in": "r²SCAN", "starting_structure": "a calculated one from the Alexandria database"}, "ground_state": {"method": "r²SCAN", "program": "our DFT code", "energy_above_hull_meV_per_atom": 54, "magnetic_order": "antiferromagnetic"}, "notes_on_the_results": {"notes": ["The remaining notes are on the crystal's structure and ground state.", "Without a U, the gap in r²SCAN of a compound with moments on an open d shell can be several times too narrow."]}, "run_times": {"this_property": ["Our DFT code, r²SCAN single point with Bader charges (20 atoms, 160 k-points, spin-polarised): 62 s on 16 vCPUs (AMD EPYC)."]}}